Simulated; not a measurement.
{"formula": "BiI3", "space_group": "R-3", "property": "point defect", "of": {"defect": "O on I's site"}, "method": {"name": "r²SCAN+rVV10 supercell at one k-point, searched from several starting structures in PBEsol, corrected for its size, and set against HSE06's band edges", "program": "VASP 6.6.1, with our DFT code for the band edges and the permittivity, and pydefect 0.10.1 for the correction", "known_error": "Twenty-four acceptors' levels were 0.26 eV from measured ones on average, and mostly too deep; formation energies were 0.5 eV off for Schottky and Frenkel pairs, nearly all in halides, and a like calculation of neutral oxygen vacancies was 0.8 eV off."}, "notes": ["Charges from +3 to −1 were calculated, in a supercell of 48 atoms whose images lie 13.5 Å apart. There, at one mean-value k-point, away from Γ, VASP relaxed 15 defect structures with PBEsol, and then, with r²SCAN+rVV10, the best at each charge that the defect held. A relaxation stops, often at its first step in the second functional, once it is predicted to gain under 4 meV more in the first or 8 meV in the second, and that gain is counted. One that runs out of steps may have up to 50 meV left. The size correction (after Kumagai and Oba) uses a static permittivity of 6.1 to 16.1 by axis.", "Only the nearest neighbours are listed, so longer bonds may be left out.", "The remaining notes are on the crystal's structure and ground state.", "Without spin–orbit coupling, the gap in r²SCAN+rVV10 of a compound of Pb, Bi or Po can be far wider than the real one, as it is in PbTe and Bi₂Te₃.", "With spin–orbit coupling a gap in r²SCAN+rVV10 is usually too narrow, so it needn't be nearer the real one than the gap without."], "caution": "Some of these results are doubtful; see the notes after them.", "values": {"stable_charges": null, "transition_levels": null, "formation_energy_with_fermi_level_at_valence_band_top_eV": null, "formation_energy_with_fermi_level_in_mid_gap_eV": null}, "structure": {"cell": {"a": 7.55, "c": 20.871}, "sites": [["Bi", "6c", 0, 0, 0.1666], ["I", "18f", 0.0033, 0.3353, 0.9198]], "relaxed_in": "r²SCAN+rVV10", "starting_structure": "a measured one from the Crystallography Open Database"}, "ground_state": {"method": "r²SCAN+rVV10", "program": "our DFT code", "energy_above_hull_meV_per_atom": 0, "magnetic_order": "none"}, "notes_on_the_results": {"notes": ["The band edges are HSE06's, by our DFT code, 3.1 eV apart. Aligned by the mean electrostatic potential, HSE06's valence-band top lies 0.26 eV below r²SCAN+rVV10's, and its conduction-band bottom 0.11 eV above r²SCAN+rVV10's, whose gap is 2.71 eV with the supercell's settings. These values leave out spin–orbit coupling, which narrows the ground state's gap by 1.22 eV. Unless it is said below, a deep level stays put while those edges move, so its depth changes by that edge's shift.", "The defect's levels aren't settled, since at a charge of +3 the whole cell rearranged. Started from the same rearrangement, the perfect supercell gains nothing that matters in PBEsol, so the rearrangement is the defect's own, and reaches too far for this cell.", "The study goes on without counting those runs of the defect, so none of the numbers below is settled. That leaves no calculated state at a charge of +3, though one there may be stable. It may lie far lower, so any formation energy below may be far too high, and any charge beyond those that were calculated is a guess. As the Fermi level rises through the gap, the defect's charge goes from +2 to −1. (+2/−1) lies 0.42 eV above the valence-band top and 2.66 eV below the conduction-band bottom. It takes more than one electron at once (negative U), and there the charge +1 lies 0.49 eV higher and 0 lies 0.30 eV higher. A missing state could only deepen the acceptor level.", "At a charge of −1, it has 2 Bi at 2.12 Å, where I had 2 Bi at 3.09 Å, and lies 1.0 Å off the site. At a charge of +2, with one unpaired electron and 66% of the atoms' spin on two I and one O, it has 1 I at 2.01 Å and 2 Bi at 2.33 to 2.36 Å, where I had 2 Bi at 3.09 Å, and lies 1.2 Å off the site, and one I atom has moved 3.9 Å towards the defect's site, and two I have formed a bond of 3.16 Å.", "Formation energy, not settled: 1.42 eV with the Fermi level in mid-gap (1.70 eV at the valence-band top and −0.12 eV at the conduction-band bottom), with chemical potentials, counted from the elements at 0 K, of −2.61 eV for O and −0.68 eV for I, in equilibrium with elemental Bi and solid BiOI from the Materials Project. By these energies the crystal can't form from I₂ at 1000 K and 1 bar (−1.06 eV for I), so the growth that needs the least of that gas is taken, whether or not it is the best. Where the energy is below zero, the defect would form until it had moved the Fermi level.", "At a charge of +3 at least one starting structure didn't settle, or rearranged the whole cell, and is left out.", "These further numbers aren't settled. A state at a charge of +3 isn't counted, since the whole cell rearranged. If it is counted, then by r²SCAN+rVV10's own states, at +3, +2, +1, 0 and −1, the uncounted state at a charge of +3 misses being stable by 0.50 eV."]}, "run_times": {"this_property": ["Our DFT code, r²SCAN single point, 2 runs (8 atoms): 5 s (3×3×3 k-mesh) and 10 s (5×5×5 k-mesh) on 4 vCPUs (AMD EPYC).", "Our DFT code, r²SCAN single point with band energies, 3 runs (8 atoms, 3×3×3 k-mesh): from 9 s (bands at 25 k-points) to 12 s (bands at 52 k-points) on 4 vCPUs (AMD EPYC), summing to 32 s.", "Our DFT code, HSE06 single point with band energies (8 atoms, 3×3×3 k-mesh, bands at 4 k-points): 55 s on 16 vCPUs (AMD EPYC).", "Our DFT code, r²SCAN single point with band energies (8 atoms, 4×4×4 k-mesh, bands at 4 k-points): 13 s on 4 vCPUs (AMD EPYC).", "Our DFT code, r²SCAN DFPT Γ-point phonons, permittivity and Born charges with their ground state (8 atoms, 4×4×4 k-mesh, further k-points of its own for the field's response): 80 s on 4 vCPUs (AMD EPYC 9R45).", "pydefect, finite-size charge corrections, 19 runs: 2 to 4 s each on 4 vCPUs, summing to 44 s.", "Its runs, timed or not, include those on the perfect crystal, and any on an element, but not those behind its hull of competing phases."]}}